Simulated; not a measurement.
{"material": "amorphous SiO₂/largely crystalline HfO₂ with an oxide layer of 75% Gd and 25% Zr", "family": "dipole layers between amorphous silica and largely crystalline hafnia", "design": {"dopant": "Zr", "codopant": "Gd", "share": 75}, "added_cations_1e14_per_cm2": {"Gd": 5.44, "Zr": 1.81}, "method": "Learned potentials made this structure. NEP89 quenched the two films, and PET-MAD relaxed them, and then, with every mass set to 25 u, melted the middle of the stack at 5000 K, held it at 3200 K for 4.5 ps, cooled it to 1400 K in 9 ps and then to 100 K, and relaxed it. r²SCAN in VASP at 420 eV (PAW, Γ point, dipole correction) then relaxed it for up to 12 steps, towards 0.12 eV/Å. Atoms tagged 0 stayed where the potentials put them, and those tagged 2 moved as one body. A threshold shift is the vacuum step of a blank, which is the same stack with a layer of HfO₂, less this stack's. The learned potential is poor for open 4f shells, so it melted Y in place of Gd, and only the DFT relaxation tells the two apart. There Gd is trivalent, with its 4f electrons held in the core, so their levels are left out of the gap. Our DFT code has no PAW file of Eu, Gd or Yb with 4f in the core, so VASP calculated these cells. The undoped ones are our DFT code's.", "check_against_measurements": "This method missed its check: for six elements, differences between mean shifts were 0.32 V off, where 0.25 was allowed and predicting no change gives 0.44. That supports a large change's direction, and not its size. The other quantities are unchecked. Measured with Gd alone, in other stacks: about −0.35 V from a cap of unknown dose, though +0.11 V without the gate's silicon overlayer (Caraveo-Frescas et al., Applied Physics Letters, 2012). No measured shift was compared for Zr.", "limits": "There is no silicon channel, gate metal or fixed charge, and the layer was put at the interface by hand. The potentials have no explicit long-range electrostatics. PET-MAD's energies favour large dipoles more than r²SCAN's do, so it probably exaggerates differences between layers. The slab's free faces can set its gap. The melt's height is fixed by an assumed volume for each oxide, which the added thickness mostly repeats.", "note": "This is one small glass. Its step scatters from glass to glass by 0.6 to 1.2 V, depending on the layer, so only the mean of many is a prediction. A state's shares are of its weight inside VASP's PAW spheres, and another division would give other shares.", "zero_of_the_shifts": "The blank only adds HfO₂ to HfO₂, which should shift nothing, yet its vacuum step lies 0.26 ± 0.05 V from that of the stack with no layer, for an unknown cause. So the zero of these shifts is unsure by about that much, and those from the blank were mostly more negative than the measured ones. This layer's mean shift is negative from the blank and positive from the stack with no layer, so the calculation doesn't show which way it moves a threshold.", "threshold_shift_of_all_cells_V": {"mean": -0.244, "standard_error": 0.07, "cells": 128, "mean_from_the_stack_with_no_layer": 0.021}, "r2SCAN": {"vacuum_step_hafnia_less_silica_eV": -1.723, "slab_gap_eV": 3.645, "highest_filled_state_shares": {"O": 0.9, "Si": 0.0, "Hf": 0.03, "Gd": 0.06, "Zr": 0.0}, "lowest_empty_state_shares": {"O": 0.16, "Si": 0.0, "Hf": 0.56, "Gd": 0.24, "Zr": 0.04}, "threshold_shift_V": 0.083, "largest_force_left_eV_per_angstrom": 1.689, "dopants": {"Gd": {"effective_coordination_number": 5.86, "oxygen_bond_angstrom": 2.328, "share_of_its_oxygens_on_Si": 0.25, "share_of_its_oxygens_on_Hf": 0.67}, "Zr": {"effective_coordination_number": 4.82, "oxygen_bond_angstrom": 2.061, "share_of_its_oxygens_on_Si": 0.33, "share_of_its_oxygens_on_Hf": 0.44}}, "Si_O_Si_bridges": 43, "oxygens_on_one_Si": 10, "O_O_bonds": 0}, "HSE06_on_that_structure": {"slab_gap_eV": 4.77}, "structure_from_the_learned_potentials": {"cell_angstrom": [10.5, 10.5, 29.0], "elements": "O O Si O Si O Si O O O O Si O Si O O Si O O O O O O Si O O O O Si O O O Si Si Si O O Si O O Si O Si O O Si Si O O Si O Si Si O Si Si O O O O O O O O O O O Si O O Si Si O O Hf Hf O O O Hf Hf O O O O Hf Hf O Hf O Hf Hf O O O O O O O Hf Hf O O O O O O O O O Hf Hf O O O Hf Hf O O Hf O Hf O O O O Hf O Hf Hf O Hf Hf O O O O O Hf O Hf O O O Gd O O O O O Gd O Gd O O Zr Gd O O O Gd O O Gd Zr", "tags": "000011001110110101010000001100001000010110110011101011110100011001001010111221221112122122212111212211112111122112121222212221112221122212121221111111111111111111111", "positions_angstrom": [[2.664, 7.051, 7.569], [5.564, 3.476, 8.04], [6.219, 0.589, 7.07], [2.446, 10.055, 8.98], [4.013, 4.228, 11.943], [6.084, 0.309, 10.69], [6.163, 3.412, 6.54], [1.375, 8.033, 5.536], [8.38, 10.069, 10.046], [6.532, 6.694, 10.153], [0.143, 6.646, 12.634], [8.824, 4.387, 7.358], [4.644, 5.76, 11.902], [8.97, 2.279, 11.924], [7.292, 1.156, 8.182], [0.622, 5.466, 10.538], [5.41, 6.345, 6.046], [3.953, 7.176, 9.865], [6.736, 7.254, 5.737], [0.355, 10.33, 10.218], [0.376, 8.959, 7.788], [8.032, 5.595, 8.038], [9.531, 3.603, 8.598], [0.558, 3.048, 8.62], [3.46, 4.846, 8.619], [6.916, 9.828, 6.336], [10.388, 2.029, 17.631], [8.11, 2.135, 10.531], [0.179, 8.973, 6.189], [4.008, 6.889, 5.352], [3.392, 2.081, 8.64], [5.607, 4.732, 5.722], [0.959, 4.064, 11.224], [7.649, 8.38, 6.528], [3.836, 6.4, 8.496], [9.908, 4.815, 6.217], [5.872, 1.86, 6.073], [9.575, 10.017, 11.135], [5.21, 6.528, 7.645], [1.094, 7.891, 10.09], [9.079, 2.047, 16.547], [7.77, 8.082, 8.138], [5.134, 6.998, 10.953], [9.056, 6.827, 10.206], [9.162, 8.438, 5.89], [3.307, 0.58, 8.018], [7.838, 6.795, 9.142], [9.726, 8.568, 11.826], [9.208, 0.674, 15.755], [0.934, 4.253, 6.112], [2.356, 4.223, 12.059], [4.21, 3.451, 8.904], [7.4, 0.833, 9.818], [5.256, 0.162, 13.26], [1.069, 9.271, 9.227], [5.911, 9.816, 12.024], [0.987, 2.714, 5.49], [4.478, 3.49, 10.554], [1.383, 4.032, 7.641], [1.86, 5.415, 5.478], [4.829, 0.07, 7.766], [1.227, 2.965, 10.059], [9.474, 0.729, 12.242], [2.594, 0.757, 6.563], [7.766, 3.491, 6.558], [10.173, 3.388, 11.994], [0.278, 0.039, 5.683], [2.464, 6.873, 5.949], [5.121, 8.415, 11.726], [0.528, 1.597, 7.872], [0.038, 6.98, 10.953], [1.073, 1.298, 6.342], [4.994, 7.212, 20.034], [7.754, 0.134, 19.317], [8.971, 5.399, 19.493], [2.597, 8.9, 23.227], [1.127, 8.903, 21.834], [5.032, 0.061, 19.912], [9.098, 8.911, 21.626], [2.599, 1.898, 23.226], [8.918, 8.97, 19.544], [10.186, 0.212, 19.983], [7.726, 3.608, 19.598], [1.451, 0.151, 23.648], [7.516, 5.506, 18.005], [2.598, 5.396, 23.224], [0.015, 3.649, 22.111], [2.582, 3.46, 19.11], [7.852, 5.401, 23.211], [3.896, 7.148, 23.597], [5.261, 7.15, 22.121], [3.776, 1.915, 19.53], [3.895, 0.149, 23.602], [3.299, 3.127, 16.181], [10.234, 8.86, 17.996], [4.969, 5.502, 18.075], [9.098, 1.9, 21.629], [0.746, 7.921, 16.004], [1.13, 5.398, 21.828], [5.259, 0.15, 22.124], [3.536, 5.321, 19.484], [3.209, 7.078, 14.821], [6.102, 4.483, 15.998], [2.509, 7.166, 19.859], [3.844, 8.904, 21.641], [7.702, 8.44, 17.715], [10.32, 7.148, 19.999], [5.021, 3.71, 19.932], [7.972, 2.588, 13.128], [6.373, 8.901, 21.828], [5.262, 3.649, 22.121], [7.465, 3.932, 14.59], [10.22, 3.686, 19.921], [6.376, 1.898, 21.834], [10.032, 6.005, 17.753], [0.017, 7.15, 22.11], [3.651, 8.915, 19.515], [9.148, 7.153, 23.579], [6.705, 0.148, 23.646], [7.85, 8.901, 23.213], [9.101, 5.402, 21.626], [6.36, 7.087, 18.544], [1.451, 3.65, 23.648], [9.147, 0.153, 23.589], [3.847, 1.897, 21.64], [2.59, 0.35, 19.066], [9.257, 7.653, 16.434], [2.298, 5.665, 17.813], [7.853, 1.899, 23.217], [0.013, 0.153, 22.114], [3.896, 3.646, 23.597], [6.199, 0.114, 18.028], [9.093, 1.977, 19.507], [6.376, 5.401, 21.827], [6.706, 3.654, 23.642], [1.454, 7.147, 23.642], [5.087, 8.772, 18.004], [9.146, 3.652, 23.582], [1.133, 7.213, 18.356], [3.847, 5.396, 21.641], [6.297, 3.802, 18.118], [1.129, 1.901, 21.832], [6.707, 7.152, 23.641], [7.773, 7.171, 19.944], [7.472, 0.233, 14.395], [7.823, 2.057, 17.629], [2.52, 8.655, 17.774], [2.781, 0.142, 15.784], [7.328, 9.267, 12.646], [5.768, 10.319, 16.04], [3.904, 8.879, 15.954], [7.445, 5.71, 13.459], [4.455, 1.622, 14.927], [9.541, 6.363, 14.921], [5.213, 1.898, 18.044], [1.158, 6.596, 14.494], [4.013, 4.95, 15.264], [9.084, 3.456, 15.751], [6.52, 2.161, 15.059], [8.308, 8.578, 14.928], [1.424, 3.826, 17.095], [4.463, 3.648, 13.416], [1.611, 4.876, 15.155], [1.216, 10.458, 17.331], [8.534, 7.342, 13.314]]}, "structure_after_r2SCAN": {"cell_angstrom": [10.5, 10.5, 29.0], "elements": "O O Si O Si O Si O O O O Si O Si O O Si O O O O O O Si O O O O Si O O O Si Si Si O O Si O O Si O Si O O Si Si O O Si O Si Si O Si Si O O O O O O O O O O O Si O O Si Si O O Hf Hf O O O Hf Hf O O O O Hf Hf O Hf O Hf Hf O O O O O O O Hf Hf O O O O O O O O O Hf Hf O O O Hf Hf O O Hf O Hf O O O O Hf O Hf Hf O Hf Hf O O O O O Hf O Hf O O O Gd O O O O O Gd O Gd O O Zr Gd O O O Gd O O Gd Zr", "tags": "000011001110110101010000001100001000010110110011101011110100011001001010111221221112122122212111212211112111122112121222212221112221122212121221111111111111111111111", "positions_angstrom": [[2.664, 7.051, 7.569], [5.564, 3.476, 8.04], [6.219, 0.589, 7.07], [2.446, 10.055, 8.98], [4.023, 4.345, 11.923], [5.999, 0.489, 10.657], [6.163, 3.412, 6.54], [1.375, 8.033, 5.536], [8.392, 10.231, 10.207], [6.569, 6.727, 10.134], [0.206, 6.795, 12.252], [8.824, 4.387, 7.358], [4.681, 5.852, 11.864], [8.84, 2.792, 11.602], [7.292, 1.156, 8.182], [0.784, 5.459, 10.074], [5.41, 6.345, 6.046], [3.964, 7.209, 9.839], [6.736, 7.254, 5.737], [0.339, 10.509, 10.232], [0.376, 8.959, 7.788], [8.032, 5.595, 8.038], [9.531, 3.603, 8.598], [0.558, 3.048, 8.62], [3.46, 4.846, 8.619], [6.916, 9.828, 6.336], [10.451, 2.9, 17.162], [8.02, 2.338, 10.272], [0.179, 8.973, 6.189], [4.008, 6.889, 5.352], [3.392, 2.081, 8.64], [5.607, 4.732, 5.722], [1.055, 4.176, 11.037], [7.649, 8.38, 6.528], [3.836, 6.4, 8.496], [9.908, 4.815, 6.217], [5.872, 1.86, 6.073], [9.615, 10.411, 11.285], [5.21, 6.528, 7.645], [1.067, 8.049, 10.08], [9.166, 2.743, 16.035], [7.77, 8.082, 8.138], [5.167, 7.063, 10.912], [9.098, 6.968, 10.183], [9.162, 8.438, 5.89], [3.307, 0.58, 8.018], [7.852, 6.809, 9.125], [9.853, 9.289, 12.408], [9.496, 1.339, 15.327], [0.934, 4.253, 6.112], [2.365, 4.448, 11.93], [4.21, 3.451, 8.904], [7.368, 0.922, 9.807], [5.075, 0.1, 13.258], [1.006, 9.413, 9.228], [5.784, 9.953, 11.949], [0.987, 2.714, 5.49], [4.465, 3.534, 10.558], [1.383, 4.032, 7.641], [1.86, 5.415, 5.478], [4.829, 0.07, 7.766], [1.274, 2.916, 10.038], [9.307, 1.298, 12.171], [2.594, 0.757, 6.563], [7.766, 3.491, 6.558], [10.15, 3.761, 11.729], [0.278, 0.039, 5.683], [2.464, 6.873, 5.949], [5.125, 8.51, 11.604], [0.528, 1.597, 7.872], [0.183, 6.829, 10.656], [1.073, 1.298, 6.342], [5.175, 8.076, 19.515], [7.9, 1.159, 19.237], [9.141, 6.373, 18.995], [2.77, 9.906, 22.657], [1.3, 9.909, 21.264], [5.133, 1.087, 19.374], [9.27, 9.917, 21.057], [2.772, 2.904, 22.657], [9.097, 9.958, 19.024], [10.423, 1.161, 19.364], [7.975, 4.683, 18.764], [1.624, 1.157, 23.078], [7.857, 6.882, 17.111], [2.771, 6.402, 22.655], [0.188, 4.655, 21.542], [2.668, 4.692, 19.153], [8.025, 6.408, 22.641], [4.069, 8.155, 23.027], [5.434, 8.157, 21.552], [3.852, 3.058, 18.807], [4.068, 1.155, 23.032], [3.351, 3.868, 16.823], [10.27, 9.649, 17.392], [5.253, 6.51, 17.457], [9.271, 2.907, 21.059], [0.781, 8.316, 15.674], [1.303, 6.405, 21.258], [5.432, 1.156, 21.554], [3.795, 6.456, 19.009], [3.174, 7.751, 14.428], [5.974, 4.831, 15.584], [2.685, 8.229, 19.31], [4.016, 9.91, 21.071], [7.694, 9.781, 17.464], [10.499, 8.176, 19.453], [5.235, 4.725, 19.327], [7.752, 3.568, 12.469], [6.546, 9.908, 21.258], [5.435, 4.656, 21.551], [7.454, 4.537, 14.138], [10.384, 4.622, 19.393], [6.548, 2.905, 21.265], [10.396, 6.625, 17.437], [0.19, 8.157, 21.54], [3.679, 10.042, 18.937], [9.321, 8.16, 23.01], [6.878, 1.154, 23.076], [8.023, 9.908, 22.643], [9.274, 6.408, 21.056], [6.486, 8.17, 18.005], [1.624, 4.657, 23.078], [9.32, 1.159, 23.02], [4.02, 2.903, 21.071], [2.714, 1.413, 18.514], [9.221, 8.093, 16.135], [2.669, 6.676, 17.297], [8.026, 2.905, 22.647], [0.186, 1.159, 21.544], [4.068, 4.652, 23.027], [6.483, 0.959, 17.752], [9.242, 2.81, 18.982], [6.548, 6.408, 21.257], [6.879, 4.66, 23.072], [1.627, 8.154, 23.073], [5.123, 9.679, 17.567], [9.319, 4.658, 23.012], [1.312, 8.182, 17.789], [4.02, 6.402, 21.071], [6.377, 4.71, 17.596], [1.302, 2.908, 21.262], [6.88, 8.158, 23.071], [7.961, 8.109, 19.361], [7.594, 0.612, 14.202], [8.015, 2.566, 17.203], [2.555, 9.673, 17.219], [2.968, 1.042, 15.284], [7.272, 9.556, 12.481], [5.913, 11.166, 15.799], [4.14, 9.782, 15.137], [7.253, 6.325, 13.185], [4.744, 2.627, 15.329], [9.547, 6.951, 14.576], [5.542, 2.845, 17.548], [1.189, 7.112, 14.113], [3.875, 5.838, 15.485], [9.052, 4.168, 15.294], [6.926, 2.647, 14.658], [8.064, 8.979, 14.85], [1.274, 4.814, 17.308], [4.364, 3.871, 13.43], [1.676, 5.496, 15.08], [1.273, 11.382, 16.69], [8.432, 7.892, 13.091]]}, "run_times": ["melt and quench of 2 cells with the learned potential PET-MAD, 64 runs (165 atoms): 2,067 to 12,737 s each on 4 vCPUs (AMD EPYC, Intel Xeon).", "r²SCAN relaxation in VASP, 128 runs (165 atoms): 1,001 to 4,158 s each on 16 vCPUs (AMD EPYC, Intel Xeon).", "HSE06 single point in VASP, 4 runs (165 atoms): 1,374 to 1,859 s each on 16 vCPUs (AMD EPYC, Intel Xeon)."]}